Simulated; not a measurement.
{"formula": "TiV4Fe", "space_group": "C2/m", "property": "orbital make-up of the electronic states", "method": {"name": "r²SCAN, with Löwdin's projections of the states", "program": "our DFT code", "known_error": "In our tests on 61 crystals, our DFT code and VASP agreed within 0.05 eV on a centre and 1 point on a share nine times in ten, but another choice of orbitals often changes a share by 10 to 60% of itself, and typically moves a centre by 0.1 eV, or by 0.3 for an early metal's d and 0.7 for a metal's p."}, "notes": ["Our DFT code projects the states on free atoms' orbitals, made orthogonal by Löwdin's method, and our own script averages over energy, so counts and shares are approximate.", "A shell's centre is the mean energy of the middle 80% of its filled states, over all its element's atoms, and its marks are the means around their 10% and 90% points. Its count includes its share of the bonds, so a formally empty shell has one too.", "Energies are from the Fermi level, and states are counted down to −12 eV, or −17 for Ti 3d and V 3d. A shell may have gaps between its marks, so its centre is a mean and needn't be a level. Weight in a distant band can pull a mark far out, and the centre too.", "Densities of states are of both spins, and are converged to about 5%, except beside narrow peaks and in dips. Those at the Fermi level are averaged over about 0.1 eV, so beside a steep edge they take in its tail.", "The rest of the states lies in shells that aren't named, such as most elements' outer s, or in no orbital, as between the atoms. Most metals' empty p shells aren't projected on, so their neighbours' counts and shares take in part of that weight.", "The remaining notes are on the crystal's structure and ground state.", "r²SCAN puts the magnetic metals Cr, Fe and Co too low in energy beside many of their compounds, so one that has been made can seem unstable, most of all where that element is among its competing phases.", "r²SCAN can give a metal moments that are too large, or that the real one lacks, and can choose the wrong order."], "values": {"filled_shells": {"Ti 3d": {"electrons_per_atom": 2.9, "centre_eV": -1.66, "lower_mark_eV": -3.3, "upper_mark_eV": -0.4}, "V 3d": {"electrons_per_atom": 4.0, "centre_eV": -1.41, "lower_mark_eV": -3.1, "upper_mark_eV": -0.3}, "Fe 3d": {"electrons_per_atom": 6.8, "centre_eV": -2.36, "lower_mark_eV": -3.4, "upper_mark_eV": -0.9}}, "states_at_the_fermi_level_per_eV_per_atom": 0.76, "mean_states_per_eV_per_atom_in_ranges_from_the_fermi_level": {"−1.5 to 0 eV": 1.54, "−0.3 to 0 eV": 1.22, "0 to 0.3 eV": 0.71, "0 to 1.5 eV": 0.87}, "shares_at_the_fermi_level_percent": {"V 3d": 63, "Ti 3d": 10, "Fe 3d": 8, "the rest": 19}, "states_at_the_fermi_level_per_eV_per_atom_of_its_element": {"Ti 3d": 0.45, "V 3d": 0.72, "Fe 3d": 0.35}}, "structure": {"cell": {"a": 9.029, "b": 4.228, "c": 5.241, "beta": 125.16}, "sites": [["Ti", "2a", 0, 0, 0], ["V", "4i", 0.3209, 0, 0.6516], ["V", "4i", 0.3432, 0, 0.1725], ["Fe", "2c", 0, 0, 0.5]], "relaxed_in": "r²SCAN", "starting_structure": "a calculated one from the Alexandria database"}, "ground_state": {"method": "r²SCAN", "program": "our DFT code", "energy_above_hull_meV_per_atom": 61, "magnetic_order": "antiferromagnetic"}, "notes_on_the_results": {"notes": ["Within 1.5 eV of the Fermi level the density of states, per eV and atom and averaged over about 0.1 eV, is highest (1.81) at −1.25 eV. Within 1.5 eV of the Fermi level it is lowest (0.64) at +0.40 eV."]}, "run_times": {"this_property": ["Our DFT code, r²SCAN single point with density of states (12 atoms, 315 k-points, 1,872-point k-mesh for the density of states, spin-polarised): 61 s on 16 vCPUs (AMD EPYC)."]}}